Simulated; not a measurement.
{"formula": "Os2NBr8", "space_group": "C2/m", "property": "electric field gradients and quadrupole couplings", "method": {"name": "r²SCAN+rVV10", "program": "dft", "known_error": "These runs use the DFT code's usual PAW data, as the ground state did."}, "notes": ["The gradients are for atoms at rest. Vzz is the tensor's principal value of largest size. A coupling is the size of eQVzz/h, for the isotope's tabulated quadrupole moment Q (Stone, IAEA, INDC(NDS)-0833, 2021). A site's number counts its element's sites in the structure's order.", "Spin–orbit coupling is left out, which can move the gradients at and beside Os. In our tests it moved some heavy elements' by next to nothing, and Bi's in Bi₂Se₃ by over half.", "We haven't compared a gradient at Os with measurement, so the known error doesn't cover it.", "The gradients are those of the magnetic state, whose order, uneven filling of the orbitals or slight distortion can give a site a gradient or an asymmetry that the structure's symmetry forbids. Where it makes a site's atoms differ, the largest is given. An NQR line leaves out the hyperfine field of that order, which would split it.", "The gradient at Os depends on how its open d shell is filled, which spin–orbit coupling, left out here, can change. In our tests on four salts of Fe with nearly degenerate d orbitals, the splittings were mostly 1.6 to 3 times too large.", "The remaining notes are on the crystal's structure and ground state.", "r²SCAN+rVV10 can choose the wrong magnetic order, or give one to a crystal that really has none."], "caution": "The crystal's structure or ground state is in some doubt; see the notes after the results.", "structure": {"cell": {"a": 9.581, "b": 11.406, "c": 6.894, "beta": 120.86}, "sites": [["Os", "4i", 0.0791, 0, 0.8214], ["N", "2a", 0, 0, 0], ["Br", "4i", 0.2, 0, 0.5515], ["Br", "4i", 0.3603, 0, 0.1297], ["Br", "8j", 0.0591, 0.2129, 0.7845]], "relaxed_in": "r²SCAN+rVV10", "starting_structure": "a calculated one from the Alexandria database"}, "values": {"sites": {"Os": {"Vzz_1e21_V_per_m2": -11.2, "asymmetry": 0.51, "Vzz_axis": "towards a neighbouring N", "isotope": "189Os", "quadrupole_coupling_size_MHz": 233, "highest_NQR_line_MHz": 122}, "N": {"Vzz_1e21_V_per_m2": -5.73, "asymmetry": 0.09, "isotope": "14N", "quadrupole_coupling_size_MHz": 2.83, "highest_NQR_line_MHz": 2.19}, "Br1": {"Vzz_1e21_V_per_m2": -40.2, "asymmetry": 0.61, "isotope": "79Br", "quadrupole_coupling_size_MHz": 300, "highest_NQR_line_MHz": 159}, "Br2": {"Vzz_1e21_V_per_m2": 44.1, "asymmetry": 0.57, "isotope": "79Br", "quadrupole_coupling_size_MHz": 329, "highest_NQR_line_MHz": 173}, "Br3": {"Vzz_1e21_V_per_m2": 36.2, "asymmetry": 0.21, "isotope": "79Br", "quadrupole_coupling_size_MHz": 270, "highest_NQR_line_MHz": 136}}}, "ground_state": {"method": "r²SCAN+rVV10", "program": "dft", "energy_above_hull_meV_per_atom": 23, "magnetic_order": "antiferromagnetic"}, "notes_on_the_results": {"notes": ["By Löwdin's projections in the DFT code, Os's d orbitals hold 6.43 electrons, and dxy + dx²−y² − (dxz + dyz)/2 − dz² is +0.22, with z along the axis of Vzz. These counts move charge from anions to cations, so they compare only between sites with like neighbours, and to about 0.03 electron. A positive imbalance makes Vzz more positive, but uneven p orbitals, which aren't counted, often outweigh it.", "The remaining notes are on the crystal's structure and ground state.", "Another structure of this formula, one built by analogy with a form of W₂NCl₈, in space group P-1, lies 22 meV per atom below the crystal.", "In r²SCAN+rVV10, a gap as narrow as this crystal's is often half the real one, or less."]}, "run_times": {"this_property": ["r²SCAN+rVV10 single point with electric field gradients (22 atoms, 60 k-points, spin-polarised): 62 s on 4 vCPUs (Intel Xeon).", "r²SCAN+rVV10 single point (22 atoms, 60 k-points, spin-polarised): 63 s on 16 vCPUs (Intel Xeon).", "Together these used 21 vCPU-minutes."]}}